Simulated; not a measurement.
{"subject": "Diffusion of one Cu adatom on one layer of pseudomorphic Cu on Ir(111)", "series": ["Adatoms on one layer of pseudomorphic Cu on Ir(111), in which the adatom changes", "Cu adatoms on Ir(111), with a pseudomorphic cap beneath them, in which the cap changes"], "substrate": "The cell has Cu₁₆Ir₄₈ and one adatom, in 10.84 × 10.84 Å at 60°, and is 22.1 Å high. It was cut from the fcc crystal (a = 3.834 Å in r²SCAN+rVV10), with close-packed rows along x, and its lowest 32 atoms are held. The added element's arrangement is a chosen model, begun on the sites that continue the metal's own stacking, and wasn't compared with others, such as mixed, clustered or misfitted ones. The clean slab was relaxed in each semilocal method, also from one random shake, which found nothing lower by over 0.02 eV. No other reconstruction was tried, whatever the real face does.", "method": {"r²SCAN+rVV10": "Plane-wave PAW in the DFT code, with a cutoff of 570 eV (the middle of a smooth one), 3 × 3 k-points centred on Γ, Gaussian smearing of 0.15 eV extrapolated to zero, and a dipole correction. Sites and saddles were run without spin, unless a test of each found a lower magnetic state. Each site and saddle is converged to 0.03 eV/Å on DFT's own forces, and each saddle's DFT curvature along its path is negative or nearly zero, unless a doubt says otherwise. Forces had an SCF tolerance of 1e-6 eV an atom, which is looser than the default. Each energy had the default, and the program's search for lower electronic states.", "PBEsol": "Converged in the same way at its own lattice constant (-0.1%), with a cutoff of 420 eV. Its points began at r²SCAN+rVV10's, and it had no search of its own for other sites or paths.", "RPBE": "Converged in the same way at its own lattice constant (+1.4%), with a cutoff of 420 eV. Its points began at r²SCAN+rVV10's, and it had no search of its own for other sites or paths.", "search": "The learned potential PET-MAD-S v1.6.0 and then PET-OMAD-S v1.0.0, corrected to this case's 9 r²SCAN+rVV10 points, proposed the structures. From 6 unlike places it found 2 sites and traced 2 paths between sites, and 4 exchanges with one surface atom, of which DFT followed the lowest if it came within about 0.6 eV of the hops. Every energy here is DFT's, but which sites a saddle joins, and the stability of each point in other directions, rest on that corrected potential. An exchange that DFT didn't follow can still end far below the adatom's lowest site.", "left_out": "The energies have no zero-point or thermal part, and no spin–orbit coupling. The cell is neutral, and the surface has no defects but those named."}, "known_errors": ["No measurement on a strained, capped, alloyed or partly covered metal was compared. Against 87 measured barriers on flat faces, mostly of metals, r²SCAN+rVV10's median error is 26% (0.08 eV), more often too high than too low, which misses our mark of 20%. Between cases that share an adatom or a substrate and differ by over 0.1 eV, it has the right order in 169 of 186 pairs, with a mean error of 47% of the mean difference. The measurements have errors too, and those of different laboratories sometimes differ severalfold. On the 67 that all three have, the median errors are 25% in r²SCAN+rVV10, 26% in PBEsol and 19% in RPBE.", "Against 26 measured adsorption energies of metal atoms, nearly all on metals, r²SCAN+rVV10's median error is 26% (0.53 eV; always guessing the measured median gives 15%), and it binds too strongly in 21. That misses our mark of 10%.", "A harder search from other starts, begun on another potential, was made for 24 random cases of this sort. It changed none of 31 barriers by over 0.03 eV, and 2 more had a value in only one of the searches. Rearranged structures are only met by chance, and it met one over 0.1 eV below the usual search's lowest in 1 of those cases. In one its lowest site was 1.6 eV (20%) higher.", "In 15 random cases on flat metals, two more layers with a finer k-mesh and more vacuum changed barriers by a mean of 0.01 eV (2% of their mean size) and at most 0.03 eV, and adsorption energies by a mean of 0.04 eV (1% or less of their mean size) and at most 0.14 eV. In 1 case the larger cell gave no barrier. In one more the two cells' lowest sites were unlike structures, 2.8 eV apart.", "In 11 random cases on flat metals, a wider cell changed barriers by a mean of 0.01 eV (3% of their mean size) and at most 0.07 eV, and adsorption energies by a mean of 0.04 eV (1% of their mean size) and at most 0.11 eV. In one more the two cells' lowest sites were unlike structures, 1.1 eV apart."], "meanings": "An adsorption energy is from the clean slab and the free atom, and is negative where the atom binds. A barrier for hopping is the highest saddle on the lowest route that was found from the adatom's lowest site to a copy of it, less that site's energy. A structure counts as rearranged, and not as a site, if an atom of the slab has left its place, or if the adatom lies over 2 Å below where it would touch the slab from above (by covalent radii).", "energies_eV": {"barrier for hopping, in the easiest direction": {"r²SCAN+rVV10": 0.105, "PBEsol": 0.107, "RPBE": 0.091}, "adsorption energy": {"r²SCAN+rVV10": -3.419, "PBEsol": -3.335, "RPBE": -2.509}}, "agreement_between_methods": ["The barrier for hopping spans 0.016 eV among these 3 methods, or 16% of their mean size.", "The adsorption energy spans 0.910 eV among these 3 methods, or 29% of their mean size.", "They agree on the sign of each energy that more than one of them gives."], "rates_per_second": {"about": "At 25, 100, 250 and 400 °C, for crossing one copy of that saddle from the site that its barrier counts from, by transition-state theory with no tunnelling or recrossing. Every method takes r²SCAN+rVV10's prefactors, which treat the adatom alone, on a held slab, as a quantum harmonic oscillator. The prefactors haven't been checked against measurements, and an error of 0.1 eV in a barrier changes a rate 49-fold at 25 °C and 5.6-fold at 400 °C.", "hopping, in the easiest direction": {"prefactor": "2.3e12, 2.3e12, 2.3e12, 2.3e12 (from vibrations of 3.2, 3.2 and 5.4 THz at the site, and 4.3 and 5.4 THz across the saddle)", "note": "The barrier is under 3 kT from 100 °C in RPBE, and from 250 °C in r²SCAN+rVV10 and PBEsol. The motion is then no longer by separate hops, and the rate is only a scale.", "r²SCAN+rVV10": "3.9e10, 8.8e10, 2.2e11, 3.8e11", "PBEsol": "3.6e10, 8.3e10, 2.1e11, 3.6e11", "RPBE": "6.7e10, 1.4e11, 3.1e11, 4.8e11", "fastest_over_slowest": "1.9, 1.6, 1.4, 1.3"}}, "routes_in_r²SCAN+rVV10": {"barrier for hopping, in the easiest direction": "Routes of this height span the whole plane. On the corrected potential one of them has 2 moves, of 1.6 and 1.6 Å, and advances by (-1.4, -2.4) Å."}, "sites_and_saddles_in_r²SCAN+rVV10": {"lowest site": {"place": "an fcc hollow (above no atom of the second layer)", "nearest_neighbours_A": "3 Cu at 2.34", "height_over_the_clean_slab's_outermost_atom_A": 1.68, "most_displaced_atom_of_the_slab": "Cu, by 0.07 Å", "adatom's_Bader_charge_e": -0.01, "adatom's_Hirshfeld_moment_muB": 0.0, "change_in_the_work_function_eV": -0.26, "atoms_around_the_adatom_A": "Cu 0.00 0.00 0.00; Cu 1.42 -0.82 -1.67; Cu -1.42 -0.82 -1.67; Cu 0.00 1.64 -1.67; Cu 2.69 1.56 -1.67; Cu 0.00 -3.11 -1.67; Cu -2.70 1.56 -1.67; Ir 1.35 0.78 -3.76; Ir 0.00 -1.56 -3.76; Ir -1.35 0.78 -3.76"}, "saddle of the hop": {"energy_over_the_lowest_site_eV": 0.105, "place": "a bridge", "nearest_neighbours_A": "2 Cu at 2.28, 1 Cu at 2.71", "height_over_the_clean_slab's_outermost_atom_A": 1.68, "most_displaced_atom_of_the_slab": "Cu, by 0.16 Å", "adatom's_Bader_charge_e": -0.01, "adatom's_Hirshfeld_moment_muB": 0.0, "change_in_the_work_function_eV": -0.25, "adatom's_rough_share_of_the_motion_along_the_path": 0.98, "atoms_around_the_adatom_A": "Cu 0.00 0.00 0.00; Cu -0.81 1.28 -1.71; Cu 0.71 -1.34 -1.71; Cu 1.88 1.08 -1.62; Cu -1.97 -1.14 -1.63; Ir 0.62 0.36 -3.77; Cu 0.62 3.51 -1.67; Cu 3.35 -1.22 -1.67; Cu -3.45 1.15 -1.68; Cu -0.73 -3.56 -1.68"}, "other site 1": {"energy_over_the_lowest_site_eV": 0.035, "place": "an hcp hollow (above an atom of the second layer)", "nearest_neighbours_A": "3 Cu at 2.35", "height_over_the_clean_slab's_outermost_atom_A": 1.7, "most_displaced_atom_of_the_slab": "Cu, by 0.06 Å", "adatom's_Bader_charge_e": -0.01, "adatom's_Hirshfeld_moment_muB": 0.0, "change_in_the_work_function_eV": -0.26, "atoms_around_the_adatom_A": "Cu 0.00 0.00 0.00; Cu 0.00 -1.62 -1.70; Cu -1.41 0.81 -1.70; Cu 1.41 0.81 -1.70; Cu 0.00 3.12 -1.69; Cu 2.70 -1.56 -1.69; Cu -2.70 -1.56 -1.69; Ir 0.00 0.00 -3.79"}}, "clean_surface": {"work_function_eV": {"r²SCAN+rVV10": 4.92, "PBEsol": 4.92, "RPBE": 4.61}, "top_layer's_d_band_centre_from_the_Fermi_level_eV": {"r²SCAN+rVV10": {"Cu": -2.29}}}, "free_atom": {"moment_muB": {"r²SCAN+rVV10": 1.0, "PBEsol": 1.0, "RPBE": 1.0}}, "run_times": ["r²SCAN+rVV10 relaxation of a bulk metal in the DFT code (1 atoms): 12 s on 8 vCPUs (AMD EPYC).", "r²SCAN+rVV10 relaxation of a clean slab (64 atoms): 530 s on 16 vCPUs (AMD EPYC).", "search for sites and paths on the learned potential PET-MAD-S v1.6.0 (65 atoms): 184 s on 8 vCPUs (AMD EPYC).", "r²SCAN+rVV10 single points that steer the search in the DFT code, 2 runs (65 atoms): 131 to 567 s each on 16 vCPUs (Intel Xeon, Intel Xeon 6975P-C).", "search for sites and paths on the learned potential PET-OMAD-S v1.0.0, corrected to the DFT points so far, 2 runs (65 atoms): 148 to 184 s each on 8 vCPUs (AMD EPYC, Intel Xeon).", "r²SCAN+rVV10 points that settle a minimum, and its search for lower states, in the DFT code, 2 runs (65 atoms): 565 to 832 s each on 16 vCPUs (AMD EPYC, Intel Xeon).", "r²SCAN+rVV10 points that settle a saddle, and its search for lower states, in the DFT code (65 atoms): 742 s on 16 vCPUs (AMD EPYC).", "r²SCAN+rVV10 single point of a clean slab, with the search for lower states, in the DFT code (64 atoms): 951 s on 16 vCPUs (AMD EPYC).", "r²SCAN+rVV10 states of a free atom in the DFT code (1 atoms): 40 s on 8 vCPUs (AMD EPYC).", "r²SCAN+rVV10 single points for the adatom's vibrations in the DFT code, 2 runs (65 atoms): 373 to 572 s each on 16 vCPUs (AMD EPYC, Intel Xeon Platinum 8488C).", "PBEsol relaxation of a bulk metal in the DFT code (1 atoms): 8 s on 8 vCPUs (AMD EPYC).", "PBEsol relaxation of a clean slab, 2 runs (64 atoms): 14 to 186 s each on 16 vCPUs (AMD EPYC).", "PBEsol single point of a clean slab, with the search for lower states, in the DFT code (64 atoms): 286 s on 16 vCPUs (Intel Xeon).", "PBEsol states of a free atom in the DFT code (1 atoms): 11 s on 8 vCPUs (AMD EPYC).", "PBEsol points that settle a minimum, and its search for lower states, in the DFT code, 2 runs (65 atoms): 240 to 454 s each on 16 vCPUs (AMD EPYC, Intel Xeon).", "PBEsol points that settle a saddle, and its search for lower states, in the DFT code (65 atoms): 251 s on 16 vCPUs (AMD EPYC).", "RPBE relaxation of a bulk metal in the DFT code (1 atoms): 9 s on 8 vCPUs (AMD EPYC).", "RPBE relaxation of a clean slab, 2 runs (64 atoms): 20 to 198 s each on 16 vCPUs (AMD EPYC).", "RPBE single point of a clean slab, with the search for lower states, in the DFT code (64 atoms): 302 s on 16 vCPUs (AMD EPYC).", "RPBE states of a free atom in the DFT code (1 atoms): 11 s on 8 vCPUs (AMD EPYC).", "RPBE points that settle a minimum, and its search for lower states, in the DFT code, 2 runs (65 atoms): 270 to 796 s each on 16 vCPUs (AMD EPYC, Intel Xeon).", "RPBE points that settle a saddle, and its search for lower states, in the DFT code (65 atoms): 709 s on 16 vCPUs (Intel Xeon)."]}